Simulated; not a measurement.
{"formula": "NaLi2NpS4", "space_group": "I-4m2", "property": "band gap", "method": {"name": "HSE06, without phonons or spin–orbit coupling", "program": "dft", "known_error": "We have no test on such magnets, and in our tests on four magnetic dioxides of actinides HSE06 missed the measured gap by 0.3 eV on average."}, "notes": ["Whether the gap is direct is judged in the zone of the magnetic cell, which is twice as large as the crystal's primitive cell and folds its bands.", "Spin–orbit coupling, which is left out, splits a partly filled f shell, and may change this gap markedly.", "The remaining notes are on the crystal's structure and ground state.", "A partly filled 5f shell has several states in r²SCAN, and a calculation can end in one that is up to 0.1 eV per atom above the lowest, with another gap and another ranking of the magnetic orders.", "The ground state's moments on neptunium are the spins alone, without the orbital moments that spin–orbit coupling brings. The real moments on neptunium, and their order, may be quite different, or they may vanish.", "r²SCAN puts the filled 5f levels of neptunium too high and the empty ones too low, so the real gap may be much wider than r²SCAN's.", "r²SCAN can choose the wrong magnetic order, or give one to a crystal that really has none."], "caution": "The crystal's structure or ground state is in some doubt; see the notes after the results.", "structure": {"cell": {"a": 5.427, "c": 10.816}, "sites": [["Na", "2a", 0, 0, 0], ["Li", "2b", 0, 0, 0.5], ["Li", "2c", 0, 0.5, 0.25], ["Np", "2d", 0, 0.5, 0.75], ["S", "4e", 0, 0, 0.2591], ["S", "4f", 0, 0.5, 0.5207]], "relaxed_in": "r²SCAN", "starting_structure": "a calculated one from the Alexandria database"}, "values": {"band_gap_eV": 1.57, "gap_type": "indirect", "least_direct_gap_eV": 1.66, "band_gap_with_spin_orbit_eV": null}, "ground_state": {"method": "r²SCAN", "program": "dft", "energy_above_hull_meV_per_atom": 91, "band_gap_eV": 0.84, "band_gap_with_spin_orbit_eV": 0.72, "magnetic_order": "antiferromagnetic", "kind_of_order_is_decided_in_this_method": false}, "notes_on_the_results": {"notes": ["HSE06 with spin–orbit coupling isn't set up here for magnets. The change that the coupling makes in r²SCAN would leave a gap of 1.44 eV, but what it does to this partly filled shell there needn't hold in HSE06.", "The remaining notes are on the crystal's structure and ground state.", "The magnetic order is undecided, since the states that were compared may fill their orbitals differently.", "In its magnetic order, a distortion strains the crystal by up to 0.4%, which is averaged out in the structure that is given.", "A run with spin–orbit coupling can settle in several states, so it was started both afresh and from the saved density of a run without the coupling. The start from the density gives the values with the coupling, since it ended 80 meV per Np atom below the fresh start, which had a gap of 0.31 eV. These starts can't rule out a still lower state. Each run that read the density was on the DFT code, and its time includes a repeat of the run that saved it."]}, "run_times": {"this_property": ["HSE06 single point with band energies, 2 runs (16 atoms, 24 k-points, bands at 8 k-points, spin-polarised): 5.2 to 7.3 min each on 16 vCPUs (Intel Xeon).", "PBEsol+U single point, 3 runs (16 atoms, 12 k-points, spin-polarised): 22 s to 1.7 min each on 4 vCPUs (Intel Xeon), summing to 2.8 min.", "PBEsol+U search for the lowest filling of the orbitals (16 atoms, 12 k-points, spin-polarised, light settings): 2.1 min on 4 vCPUs (Intel Xeon).", "Together these used 3.7 vCPU-hours."]}}